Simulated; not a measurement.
{"material": "amorphous Si₇₁P₁₅Zr₁₄ oxide", "nominal_atomic_percent": {"O": 67.48, "P": 4.88, "Si": 23.09, "Zr": 4.55}, "how_its_cells_were_made": "The learned potential PET-MAD-S 1.6 cooled 6 melts of about 100 atoms (starting temperature 4400 to 4500 K) at 96 to 99 K/ps, with its pressure corrected to DFT's, to 45% of their starting temperature, and then to 300 K in a few ps. VASP, in r²SCAN+rVV10 without spin, then relaxed each glass's atoms and volume at 0 K. Springs kept the hot anions from pairing. So fast a quench leaves more disorder than a real glass has, and the composition may really crystallise or unmix.", "cell": "Number 6 of 6. One cell's values scatter about the glass's.", "atoms_in_the_cell": {"O": 69, "P": 6, "Si": 23, "Zr": 4}, "structure": {"method": "A learned potential's quench, last relaxed in r²SCAN+rVV10 by our DFT code.", "cubic_cell_side_angstrom": 11.37, "positions_angstrom": {"O": [[9.94, 2.03, 3.77], [7.69, 2.29, 5.06], [0.08, 9.24, 1.31], [1.12, 11.24, 0.13], [6.68, 7.9, 7.12], [10.66, 2.96, 0.62], [3.53, 8.24, 2.95], [1.44, 1.97, 2.06], [0.89, 0.01, 3.87], [6.32, 2.88, 0.33], [2.81, 6.12, 4.33], [1.8, 2.43, 9.2], [7.36, 5.71, 8.7], [3.34, 5.74, 10.59], [6.43, 8.93, 4.03], [4.78, 1.82, 5.85], [6.03, 3.7, 6.96], [6.89, 0.3, 0.66], [10.77, 9.3, 3.89], [3.72, 0.74, 8.67], [9.12, 4.4, 10.21], [6.15, 0.93, 8.48], [5.19, 7.01, 9.13], [4.02, 3.84, 1.06], [8.09, 3.0, 8.35], [0.72, 9.0, 10.29], [2.69, 6.06, 1.71], [4.41, 1.12, 0.68], [5.07, 7.27, 0.42], [4.28, 4.4, 5.13], [2.77, 11.34, 6.26], [1.0, 2.5, 4.57], [8.98, 8.13, 0.29], [0.26, 5.97, 6.86], [0.61, 4.87, 9.22], [10.42, 4.32, 5.08], [1.02, 9.64, 5.93], [8.46, 9.33, 2.47], [9.58, 9.58, 7.69], [8.62, 1.89, 11.06], [5.04, 10.11, 7.82], [1.64, 7.27, 8.58], [10.31, 11.08, 5.77], [4.82, 6.82, 5.68], [1.55, 4.13, 0.45], [10.45, 7.08, 9.08], [4.28, 2.89, 10.04], [8.0, 0.04, 3.79], [3.31, 8.83, 6.23], [8.47, 9.45, 5.4], [7.36, 7.16, 1.99], [3.3, 8.42, 10.2], [0.22, 3.34, 7.18], [7.58, 8.25, 9.45], [5.04, 10.72, 5.12], [2.08, 9.84, 8.19], [3.49, 3.26, 7.51], [3.22, 1.1, 3.92], [9.45, 4.91, 7.49], [5.13, 6.06, 3.34], [8.13, 0.1, 6.86], [5.17, 10.75, 10.22], [9.88, 7.35, 2.42], [7.83, 2.16, 2.3], [0.99, 7.45, 3.08], [0.07, 4.07, 2.74], [10.16, 10.32, 10.78], [10.67, 2.48, 9.45], [5.19, 9.89, 1.39]], "P": [[2.36, 9.9, 6.66], [5.07, 11.29, 8.77], [9.1, 10.39, 6.51], [0.2, 10.12, 11.35], [4.34, 5.87, 4.61], [8.6, 7.94, 1.72]], "Si": [[11.15, 8.36, 2.63], [9.75, 2.96, 10.67], [4.73, 2.66, 0.21], [0.09, 10.4, 4.82], [2.51, 7.01, 2.98], [4.62, 3.39, 6.36], [8.34, 1.65, 3.75], [10.76, 4.62, 6.61], [11.0, 3.23, 4.06], [5.36, 11.17, 0.46], [3.35, 2.34, 8.85], [0.62, 3.26, 1.44], [7.79, 9.82, 3.91], [0.36, 6.3, 8.46], [7.45, 1.81, 0.77], [8.46, 4.54, 8.71], [4.26, 7.09, 10.43], [1.67, 1.41, 3.56], [1.98, 8.64, 9.34], [6.71, 7.19, 8.58], [4.01, 0.53, 5.22], [0.52, 3.29, 8.77], [2.93, 4.95, 0.59]], "Zr": [[5.38, 8.84, 6.0], [7.15, 2.02, 6.99], [5.38, 8.04, 2.19], [9.45, 8.67, 9.67]]}}, "density": {"method": "The volume that VASP's r²SCAN+rVV10 gave after the learned potential's quench.", "known_error": "It was 4% from the measured density (root mean square) in 45 oxide glasses and dense films.", "g_per_cm3": 2.6}, "thermal_conductivity": {"method": "Calculated by the harmonic theory of Allen and Feldman, in r²SCAN+rVV10 without spin, by our plane-wave PAW DFT code. That relaxed the cell's atoms again at its volume, to 0.003 eV/Å, and found its force constants by perturbation theory, at 500 eV and Γ. They were interpolated to 4×4×4 wavevectors, with the long-ranged forces of the Born charges. A mode's diffusivity sums its couplings to the others by the heat flux, and we gave that sum's delta function a Gaussian's standard deviation of 1.4 meV, which is four spacings of the lower half of the modes. The modes have Bose–Einstein statistics, and the structure is frozen at every temperature. Anharmonicity, the long free paths of sound waves, any electrons' heat and a film's interfaces are left out.", "known_error": "It usually reads low, and it failed its check on films. For about 55 bulk oxide glasses at room temperature, it gave a median 0.8 of the measured value, and 0.65 to 1.1 for eight in ten. About a quarter of those were measured as diffusivities, which we multiplied by our own heat capacities. For 19 oxide and nitride films the median was 0.8 too, but that range was 0.5 to 1.6, and it predicted the changes between one laboratory's films no better than assuming none. In–Zn and In–Ga–Zn oxides read 0.45 to 0.75, and no oxide of Hf or Zr could be checked. Other temperatures are nearly unchecked, and the cold values can be much lower still, as Si₃N₄'s was at 100 K.", "at_300_k_w_per_m_k": 0.798, "along_x_y_and_z_at_300_k_w_per_m_k": [0.868, 0.67, 0.856], "by_temperature_w_per_m_k": {"100 K": 0.43, "150 K": 0.576, "200 K": 0.674, "250 K": 0.744, "300 K": 0.798, "400 K": 0.875, "500 K": 0.925, "600 K": 0.96}}, "dielectric_response": {"method": "Perturbation theory in r²SCAN+rVV10 by our DFT code, on a shifted 2×2×2 mesh, with the ions' part from the harmonic modes at Γ. One soft mode can dominate that part in a cell.", "known_error": "These weren't themselves checked against measurements. In 356 oxide cells both constants were a median 2% above those of a method in VASP, whose static constant erred by about 25% against measured oxides. That one was 1.6 to 1.8 times too high for five of nine films with much La or Zr, and only 0.4 to 0.6 of the four highest measured constants, those of Nb₂O₅, SrTa₂O₆, LaLuO₃ and a bismuth borate.", "electronic_dielectric_constant": 2.39, "static_dielectric_constant": 4.92, "mean_born_charges_e": {"O": -1.7, "P": 3.68, "Si": 3.33, "Zr": 4.57}}, "run_times": ["r²SCAN+rVV10 relaxation, perturbation theory with a field and Allen–Feldman sums in our DFT code (102 atoms): 472 s on 16 vCPUs (AMD EPYC)."]}